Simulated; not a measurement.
{"formula": "Sc2Co3Al", "space_group": "P6_3/mmc", "property": "electric field gradients and quadrupole couplings", "method": {"name": "r²SCAN", "program": "dft", "known_error": "In our tests on 74 crystals, none a known magnet or with a U, 83 quadrupole couplings lay typically 10% from the measured ones, but small ones can be far off, and in four salts with nearly degenerate d orbitals Fe's Mössbauer splittings were mostly 1.6 to 3 times too large."}, "notes": ["The gradients are for atoms at rest. Vzz is the tensor's principal value of largest size. A coupling is the size of eQVzz/h, for the isotope's tabulated quadrupole moment Q (Stone, IAEA, INDC(NDS)-0833, 2021).", "The gradients are those of the magnetic state, whose order, uneven filling of the orbitals or slight distortion can give a site a gradient or an asymmetry that the structure's symmetry forbids. Where it makes a site's atoms differ, the largest is given. An NQR line leaves out the hyperfine field of that order, which would split it.", "The remaining notes are on the crystal's structure and ground state.", "r²SCAN can give a metal moments that are too large, or that the real one lacks, and can choose the wrong order."], "caution": "Some of these results are doubtful; see the notes after them.", "structure": {"cell": {"a": 4.972, "c": 8.207}, "sites": [["Sc", "4f", "1/3", "2/3", 0.0685], ["Co", "6h", 0.8271, 0.6542, 0.25], ["Al", "2a", 0, 0, 0]], "relaxed_in": "r²SCAN", "starting_structure": "a calculated one from the Alexandria database"}, "values": {"sites": {"Sc": {"Vzz_1e21_V_per_m2": -0.19, "asymmetry": 0.0, "isotope": "45Sc", "quadrupole_coupling_size_MHz": 1.0, "highest_NQR_line_MHz": 0.214}, "Co": {"Vzz_1e21_V_per_m2": -0.92, "asymmetry": 0.02, "isotope": "59Co", "quadrupole_coupling_size_MHz": 9.34, "highest_NQR_line_MHz": 2.0}, "Al": {"Vzz_1e21_V_per_m2": -1.13, "asymmetry": 0.0, "Vzz_axis": "along c", "isotope": "27Al", "quadrupole_coupling_size_MHz": 3.99, "highest_NQR_line_MHz": 1.2}}}, "ground_state": {"method": "r²SCAN", "program": "dft", "energy_above_hull_meV_per_atom": 0, "magnetic_order": "ferromagnetic"}, "notes_on_the_results": {"notes": ["By Löwdin's projections, Al's p orbital along the axis of Vzz holds 1.00 electrons, and the two across it 0.98 each on average. These counts move charge from anions to cations, so they compare only between sites with like neighbours, and to about 0.03 electron. In our tests an imbalance of under 0.2 electron followed the gradient poorly.", "At Sc and Co, a coarser mesh of k-points may change the gradient by up to a quarter, or by 0.04 × 10²¹ V/m² where it is small."]}, "run_times": {"this_property": ["r²SCAN single point with electric field gradients, 2 runs (12 atoms, spin-polarised): 22 s (600 k-points) and 32 s (1,352 k-points) on 16 vCPUs (AMD EPYC).", "r²SCAN single point (12 atoms, 600 k-points, spin-polarised): 26 s on 16 vCPUs (AMD EPYC).", "Together these used 21 vCPU-minutes."]}}